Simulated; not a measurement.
{"formula": "BiZrSi2O8", "space_group": "I-4m2", "property": "orbital make-up of the electronic states", "method": {"name": "r²SCAN, with Löwdin's projections of the states", "program": "our DFT code", "known_error": "In our tests on 61 crystals, our DFT code and VASP agreed within 0.05 eV on a centre and 1 point on a share nine times in ten, but another choice of orbitals often changes a share by 10 to 60% of itself, and typically moves a centre by 0.1 eV, or by 0.3 for an early metal's d and 0.7 for a metal's p."}, "notes": ["Our DFT code projects the states on free atoms' orbitals, made orthogonal by Löwdin's method, and our own script averages over energy, so counts and shares are approximate.", "A shell's centre is the mean energy of the middle 80% of its filled states, over all its element's atoms, and its marks are the means around their 10% and 90% points. Its count includes its share of the bonds, so a formally empty shell has one too.", "What a shell has below the lowest energy that is counted, as in the 2s bands of N, O and F, is left out, so its count can be short.", "Energies are from the Fermi level, and states are counted down to −12 eV, or −17 for Bi 6s. A shell may have gaps between its marks, so its centre is a mean and needn't be a level. Weight in a distant band can pull a mark far out, and the centre too.", "Densities of states are of both spins, and are converged to about 5%, except beside narrow peaks and in dips. Those at the Fermi level are averaged over about 0.1 eV, so beside a steep edge they take in its tail.", "The rest of the states lies in shells that aren't named, such as most elements' outer s, or in no orbital, as between the atoms. Most metals' empty p shells aren't projected on, so their neighbours' counts and shares take in part of that weight.", "These states are calculated without spin–orbit coupling, which would split Bi 6p."], "caution": "The crystal's structure or ground state is in some doubt; see the notes after the results.", "structure": {"cell": {"a": 6.76, "c": 6.11}, "sites": [["Bi", "2a", 0, 0, 0], ["Zr", "2c", 0, 0.5, 0.25], ["Si", "2b", 0, 0, 0.5], ["Si", "2d", 0, 0.5, 0.75], ["O", "8i", 0.1875, 0, 0.6698], ["O", "8i", 0.3259, 0, 0.0661]], "relaxed_in": "r²SCAN", "starting_structure": "a calculated one from the Alexandria database"}, "values": {"filled_shells": {"Bi 6s": {"electrons_per_atom": 1.5, "centre_eV": -8.34, "lower_mark_eV": -10.7, "upper_mark_eV": -0.3}, "Bi 6p": {"electrons_per_atom": 1.1, "centre_eV": -5.38, "lower_mark_eV": -7.5, "upper_mark_eV": -2.8}, "Zr 4d": {"electrons_per_atom": 1.7, "centre_eV": -4.4, "lower_mark_eV": -6.8, "upper_mark_eV": -2.4}, "Si 3p": {"electrons_per_atom": 0.8, "centre_eV": -5.06, "lower_mark_eV": -6.6, "upper_mark_eV": -3.1}, "O 2p": {"electrons_per_atom": 5.0, "centre_eV": -3.57, "lower_mark_eV": -6.6, "upper_mark_eV": -1.7}}, "states_at_the_fermi_level_per_eV_per_atom": 0.21, "mean_states_per_eV_per_atom_in_ranges_from_the_fermi_level": {"−1.5 to 0 eV": 0.14, "−0.3 to 0 eV": 0.15, "0 to 0.3 eV": 0.18, "0 to 1.5 eV": 0.055}, "shares_at_the_fermi_level_percent": {"O 2p": 64, "Bi 6s": 29, "Si 3p": 1, "Bi 6p": 1, "the rest": 5}, "states_at_the_fermi_level_per_eV_per_atom_of_its_element": {"Bi 6s": 0.72, "Bi 6p": 0.014, "Zr 4d": 0.012, "Si 3p": 0.015, "O 2p": 0.2}}, "ground_state": {"method": "r²SCAN", "program": "our DFT code", "energy_above_hull_meV_per_atom": 101, "magnetic_order": "none"}, "notes_on_the_results": {"notes": ["Within 1.5 eV of the Fermi level the density of states, per eV and atom and averaged over about 0.1 eV, is highest (0.73) at the lower end of that range. Within 1.5 eV of the Fermi level it is lowest (0.000) at the upper end of that range.", "The remaining notes are on the crystal's structure and ground state.", "The ground state's Fermi level lies about 0.7 eV below a gap of about 3.3 eV, with 1 hole between them for every 12 atoms.", "By the formula's charges, its Bi has a partly filled s shell, so in the real crystal those ions may split into two valences and open a gap. In our tests BaBiO₃, SrBiO₃ and BiO₂ were metals with one Bi site, but had gaps in lower forms with two."]}, "run_times": {"this_property": ["Our DFT code, r²SCAN single point with density of states (12 atoms, 8×8×8 k-mesh, 15×15×15 k-mesh for the density of states): 25 s on 16 vCPUs (AMD EPYC)."]}}